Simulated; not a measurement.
{"formula": "KPbFe2Br8", "space_group": "C2/m", "property": "relaxed structure and formation energy", "method": {"name": "r²SCAN+U+rVV10 (U = 2.5 eV on Fe)", "program": "dft", "known_error": "On oxides and halides with a U in our tests, it missed measured formation enthalpies by 0.03 eV per atom and volumes by 2% on average. Its competing phases and elements may have used any of our builds. Put on one zero, their energies agreed within 0.13 meV per atom in nine of ten, but about one magnetic run in fifty ended in another state."}, "notes": ["A learned potential took the relaxation's first steps, and DFT finished it. No distortion of lower symmetry was looked for, except any that an order of spins or orbitals brings, so the crystal may be unstable against one.", "The values with spin–orbit coupling rest on a further run, with no atom moved and the spins started along c. All the others leave it out. In our tests on four compounds of Pb, formation energies lay 0.12 eV per atom below measured enthalpies on average without the coupling, and 0.03 below with it.", "The hull is built from a list of measured and predicted phases of these elements, in the same method. Most of those were relaxed by a learned potential and then loosely by DFT, which in a few left the potential's cell as it was.", "The energies of the metals with a U, and of O₂, F₂ and Cl₂, each have a shift that is fitted to measured formation enthalpies.", "A label such as Br1 counts that element's sites, in the structure's order.", "The formation energy is relative to bcc K, fcc Pb, Fe's fitted energy and solid Br₂.", "Our list of phases has no other structure of this formula, so none was compared.", "Its gap is called direct or indirect in the zone of the magnetic cell, which is twice as large as the crystal's primitive cell and folds its bands.", "In our tests on five chlorides and bromides, the gap in r²SCAN with a U was up to 1.5 eV too narrow.", "r²SCAN+U+rVV10 can choose the wrong magnetic order, or give one to a crystal that really has none."], "caution": "Some of these results are doubtful; see the notes after them.", "structure": {"cell": {"a": 10.715, "b": 7.81, "c": 9.831, "beta": 95.79}, "sites": [["K", "2a", 0, 0, 0], ["Pb", "2c", 0, 0, 0.5], ["Fe", "4i", 0.3939, 0, 0.7339], ["Br", "4i", 0.2798, 0, 0.5097], ["Br", "4i", 0.304, 0, 0.9429], ["Br", "8j", 0.0313, 0.2514, 0.7351]], "relaxed_in": "r²SCAN+U+rVV10 (U = 2.5 eV on Fe)", "before_relaxation": {"source": "a calculated one from the Alexandria database", "space_group": "C2/m", "cell": {"a": 11.515, "b": 7.962, "c": 10.021, "beta": 94.16}, "sites": [["K", "2a", 0, 0, 0], ["Pb", "2c", 0, 0, 0.5], ["Fe", "4i", 0.3794, 0, 0.7287], ["Br", "4i", 0.2653, 0, 0.5197], ["Br", "4i", 0.2861, 0, 0.9289], ["Br", "8j", 0.0077, 0.2568, 0.7297]]}}, "values": {"formation_energy_eV_per_atom": -0.942, "energy_above_hull_meV_per_atom": 95, "band_gap_eV": 0.07, "gap_is_direct": false, "least_direct_gap_eV": 0.08, "density_g_per_cm3": 4.05, "volume_Å3_per_atom": 34.1, "magnetic_order": "antiferromagnetic", "kind_of_order_is_decided_in_this_method": true, "net_moment_μB_per_formula_unit": 0.0, "formation_energy_with_spin_orbit_eV_per_atom": -0.916, "band_gap_with_spin_orbit_eV": 0.07, "dimensions_of_bonding": 3, "is_polar": false, "nearest_neighbours_Å": {"Fe–Br": 2.36, "Pb–Br": 2.99, "K–Br": 3.3}, "neighbours": {"K": "6 Br (4 at 3.30 and 2 at 3.36 Å)", "Pb": "6 Br (2 at 2.99 and 4 at 3.03 Å) [PbBr₆ octahedron, angles 81 to 99°]", "Fe": "4 Br (1 at 2.36, 1 at 2.41 and 2 at 2.44 Å) [FeBr₄ tetrahedron, angles 105 to 126°]", "Br1": "1 Fe at 2.41 Å and 1 Pb at 2.99 Å (Fe–Br–Pb 116°)", "Br2": "1 Fe at 2.36 Å and 1 K at 3.36 Å", "Br3": "1 Fe at 2.44 Å, 1 Pb at 3.03 Å and 1 K at 3.30 Å"}, "lowest_mixture_of_other_formulas": [{"formula": "KPb2Br5", "space_group": "P2_1/c", "share_of_atoms": 0.333, "formation_energy_eV_per_atom": -1.308, "structure_is_from": "the Materials Project"}, {"formula": "FeBr2", "space_group": "P-3m1", "share_of_atoms": 0.25, "formation_energy_eV_per_atom": -0.838, "structure_is_from": "the Materials Project"}, {"formula": "KFeBr4", "space_group": "Pnna", "share_of_atoms": 0.25, "formation_energy_eV_per_atom": -1.126, "structure_is_by_analogy": true}, {"formula": "FeBr3", "space_group": "R-3", "share_of_atoms": 0.167, "formation_energy_eV_per_atom": -0.658, "structure_is_from": "the Materials Project"}], "energy_above_that_mixture_meV_per_atom": 95}, "notes_on_the_results": {"notes": ["Through its 6 Br, Pb shares corners with 6 Fe. Through its 4 Br, Fe shares corners with 3 Pb. That count leaves out K.", "Occupations of the d shells' natural orbitals, out of 1 for each spin, with U = 2.5 eV on Fe: Fe, majority 1.00 × 5 and minority 0.63, 0.19, 0.13, 0.12, 0.08.", "The electrons with a U may settle in several states, and this is the lowest that a search found in this cell.", "Spin–orbit coupling changes the gap by at most a third, and on average narrows the direct gaps by under a third of the least one, so the bands are taken not to be inverted by it."]}, "run_times": {"relaxation_and_ground_state": ["The learned potential PET-OMat, first guess at the structure, which DFT may not use (12 atoms): 10 s on 4 vCPUs (AMD EPYC).", "r²SCAN+U+rVV10 single point, 4 runs (12 atoms): from 25 s (48 k-points, light settings) to 57 s (24 k-points, spin-polarised) on 4 vCPUs (Intel Xeon), summing to 2.6 min.", "r²SCAN+U+rVV10 single point, 28 runs (spin-polarised): from 6 s (12 atoms, 48 k-points, light settings) to 14 min (24 atoms, 128 k-points) on 16 vCPUs, summing to 32 min.", "r²SCAN+U+rVV10 search for the lowest filling of the orbitals (12 atoms, 9 k-points, spin-polarised, light settings): 16 min on 4 vCPUs (Intel Xeon).", "r²SCAN+U+rVV10 search for the lowest filling of the orbitals (24 atoms, 6 k-points, spin-polarised, light settings): 83 s on 16 vCPUs (Intel Xeon).", "r²SCAN+U+rVV10 relaxation, 4 runs (spin-polarised): from 15 s (12 atoms, 100 k-points, 2 steps) to 4.7 min (24 atoms, 54 k-points, 7 steps) on 16 vCPUs, summing to 9.6 min.", "r²SCAN+U+rVV10 single point, 3 runs (spin-polarised, light settings): from 52 s (12 atoms, 48 k-points) to 75 min (48 atoms, 16 k-points) on 16 vCPUs (Intel Xeon), summing to 77 min.", "r²SCAN+U+rVV10 single point with band energies, 3 runs (24 atoms, spin-polarised): from 59 s (45 k-points, bands at 13 k-points) to 4.8 min (128 k-points, bands at 184 k-points) on 16 vCPUs (Intel Xeon), summing to 8.8 min.", "r²SCAN+U+rVV10+SOC single point with band energies, 2 runs (24 atoms, 45 k-points): 2.4 min (bands at 13 k-points) and 4.6 min (with a search for the band edges over many further k-points) on 16 vCPUs.", "Together these used 37 vCPU-hours."]}}